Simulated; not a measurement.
{"formula": "Ca3CoC4", "space_group": "C2/m", "property": "relaxed structure and formation energy", "method": {"name": "r²SCAN", "program": "dft", "known_error": "On magnetic metals in our tests, it missed measured formation enthalpies by 0.08 eV per atom and volumes by 2% on average. Its competing phases and elements may have used any of our builds. Put on one zero, their energies agreed within 0.13 meV per atom in nine of ten, but about one magnetic run in fifty ended in another state."}, "notes": ["The hull is built from a list of measured and predicted phases of these elements, in the same method. Most of those were relaxed by a learned potential and then loosely by DFT, which in a few left the potential's cell as it was.", "In our tests the cohesive energies of 22 transition metals missed by 0.4 eV per atom on average, and a compound carries its elements' errors in proportion.", "The states at the Fermi level are averaged over about 0.1 eV.", "A label such as Ca1 counts that element's sites, in the structure's order.", "r²SCAN puts the magnetic metals Cr, Fe and Co too low in energy beside many of their compounds, so one that has been made can seem unstable, most of all where that element is among its competing phases. In our tests, the formation energies of CoSb, Co₂P, Zr₂Co, HfCo₂, FeGe, FeSi and Cr₃Si lay about 0.1 to 0.2 eV per atom above measured ones, but those of Pt's alloys with Cr or Fe (CrPt₃, FePt, FePt₃ and Fe₃Pt) lay about as far below.", "r²SCAN can give a metal moments that are too large, or that the real one lacks, and can choose the wrong order."], "structure": {"cell": {"a": 15.151, "b": 3.585, "c": 4.651, "beta": 103.85}, "sites": [["Ca", "2a", 0, 0, 0], ["Ca", "4i", 0.1704, 0, 0.7094], ["Co", "2d", 0, 0.5, 0.5], ["C", "4i", 0.3438, 0, 0.8262], ["C", "4i", 0.4051, 0, 0.6716]], "relaxed_in": "r²SCAN", "before_relaxation": {"source": "a calculated one from the Alexandria database", "space_group": "C2/m", "cell": {"a": 15.181, "b": 3.64, "c": 4.651, "beta": 104.39}, "sites": [["Ca", "2a", 0, 0, 0], ["Ca", "4i", 0.1699, 0, 0.7084], ["Co", "2d", 0, 0.5, 0.5], ["C", "4i", 0.3439, 0, 0.8296], ["C", "4i", 0.4048, 0, 0.6726]]}}, "values": {"formation_energy_eV_per_atom": -0.149, "energy_above_hull_meV_per_atom": 84, "cohesive_energy_eV_per_atom": 5.33, "band_gap_eV": 0.0, "states_at_fermi_level_per_eV_per_atom": 0.17, "unenhanced_sommerfeld_coefficient_mJ_per_K2_per_mol_of_atoms": 0.39, "density_g_per_cm3": 3.08, "volume_Å3_per_atom": 15.33, "magnetic_order": "antiferromagnetic", "kind_of_order_is_decided_in_this_method": true, "net_moment_μB_per_formula_unit": 0.0, "dimensions_of_bonding": 3, "is_polar": false, "nearest_neighbours_Å": {"C–C": 1.3, "Co–C": 1.8, "Ca–C": 2.55}, "neighbours": {"Ca1": "8 C (4 at 2.56 and 4 at 2.92 Å) and 4 Co at 2.94 Å", "Ca2": "5 C (1 at 2.55, 2 at 2.59 and 2 at 2.85 Å) [2 more C at 3.03 Å]", "Co": "2 C at 1.80 Å (180° apart)", "C1": "1 C at 1.30 Å and 5 Ca (1 at 2.55, 2 at 2.85 and 2 at 2.92 Å)", "C2": "1 C at 1.30 Å, 1 Co at 1.80 Å (C–C–Co 173°) and 4 Ca (2 at 2.56 and 2 at 2.59 Å)"}, "shortest_distances_of_other_pairs_Å": {"Ca–Ca": 3.19, "Co–Co": 3.59}, "lowest_mixture_of_other_formulas": [{"formula": "Ca2C3", "space_group": "C2/m", "share_of_atoms": 0.833, "formation_energy_eV_per_atom": -0.28, "structure_is_from": "our own calculations"}, {"formula": "Co", "share_of_atoms": 0.125}, {"formula": "Ca", "share_of_atoms": 0.042}], "energy_above_that_mixture_meV_per_atom": 84}, "notes_on_the_results": {"notes": ["DFT reaches this structure both by itself and after a learned potential has taken the relaxation's first steps. No distortion of lower symmetry was looked for, except any that an order of spins or orbitals brings, so the crystal may be unstable against one.", "Through its 8 C, Ca1 shares faces with 2 Ca, edges with 4 Ca, and corners with 12 Ca. Through its 5 C, Ca2 shares edges with 6 Ca, and corners with 6 Ca (Ca–C–Ca 112 to 171°). That count leaves out Co.", "The formation energy is relative to fcc Ca, ferromagnetic fcc Co (lower in r²SCAN than its usual form) and graphite.", "Another structure of this formula, one from OQMD in space group C2/m too, with much the same sites, lies 9 meV per atom above the crystal.", "Its electrons could fill whole bands, but these overlap the next by at least 0.96 eV."]}, "run_times": {"relaxation_and_ground_state": ["The learned potential PET-OMat, first guess at the structure, which DFT may not use (8 atoms): 8 s on 4 vCPUs (Intel Xeon).", "r²SCAN single point, 6 runs (8 atoms): from 11 s (280 k-points, light settings) to 22 s (80 k-points, spin-polarised) on 4 vCPUs (Intel Xeon), summing to 1.8 min.", "r²SCAN single point, 16 runs (spin-polarised): from 5 s (8 atoms, 320 k-points, light settings) to 63 s (32 atoms, 216 k-points) on 16 vCPUs, summing to 5.0 min.", "r²SCAN relaxation, 3 runs (8 atoms, spin-polarised): from 10 s (120 k-points, 4 steps) to 17 s (336 k-points, 8 steps) on 16 vCPUs (AMD EPYC), summing to 39 s.", "r²SCAN single point with band energies (16 atoms, 432 k-points, bands at 282 k-points, spin-polarised): 1.8 min on 16 vCPUs (Intel Xeon).", "Together these used 2.1 vCPU-hours."]}}